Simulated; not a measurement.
{"formula": "NaSr2AcS4", "space_group": "P2/m", "property": "orbital make-up of the electronic states", "method": {"name": "r²SCAN+rVV10, with Löwdin's projections of the states", "program": "our DFT code", "known_error": "In our tests on 61 crystals, our DFT code and VASP agreed within 0.05 eV on a centre and 1 point on a share nine times in ten, but another choice of orbitals often changes a share by 10 to 60% of itself, and typically moves a centre by 0.1 eV, or by 0.3 for an early metal's d and 0.7 for a metal's p."}, "notes": ["Our DFT code projects the states on free atoms' orbitals, made orthogonal by Löwdin's method, and our own script averages over energy, so counts and shares are approximate.", "A shell's centre is the mean energy of the middle 80% of its filled states, over all its element's atoms, and its marks are the means around their 10% and 90% points. Its count includes its share of the bonds, so a formally empty shell has one too.", "Energies are from the valence-band top, and states are counted down to −12 eV, or −17 for Ac 6d and S 3p. A shell may have gaps between its marks, so its centre is a mean and needn't be a level. Weight in a distant band can pull a mark far out, and the centre too.", "The shares of the highest filled and the lowest empty state are means over any states that are degenerate with them. Those within 0.3 eV can differ, since a flatter band nearby can outweigh that state.", "The rest of the states lies in shells that aren't named, such as most elements' outer s, or in no orbital, as between the atoms. Most metals' empty p shells aren't projected on, so their neighbours' counts and shares take in part of that weight.", "The empty d shell of Sr is projected on for the shares, and not for the counts.", "The d shells of Sr and Ac are wide enough to take in part of the neighbours' states, so their weight in the filled states can be too high.", "The f shell of Ac is empty in the free atom, so its count is mixed in from other states, and its weight in the filled states depends much on the projection.", "The values leave out spin–orbit coupling.", "The remaining notes are on the crystal's structure and ground state.", "The gap in r²SCAN+rVV10 is typically 20 to 30% too narrow, by our tests."], "structure": {"cell": {"a": 7.257, "b": 4.291, "c": 7.363, "beta": 108.87}, "sites": [["Na", "1a", 0, 0, 0], ["Sr", "1f", 0, 0.5, 0.5], ["Sr", "1g", 0.5, 0, 0.5], ["Ac", "1e", 0.5, 0.5, 0], ["S", "2m", 0.2508, 0, 0.7528], ["S", "2n", 0.256, 0.5, 0.2528]], "relaxed_in": "r²SCAN+rVV10", "starting_structure": "a calculated one from the Alexandria database"}, "values": {"filled_shells": {"Ac 6d": {"electrons_per_atom": 1.8, "centre_eV": null, "lower_mark_eV": null, "upper_mark_eV": -1.0}, "Ac 5f": {"electrons_per_atom": 0.5, "centre_eV": -2.15, "lower_mark_eV": -10.5, "upper_mark_eV": -0.4}, "S 3p": {"electrons_per_atom": 5.1, "centre_eV": -1.23, "lower_mark_eV": -2.3, "upper_mark_eV": -0.4}}, "shares_within_0.3_eV_of_the_valence_band_top_percent": {"S 3p": 91, "Sr 4d": 3, "Ac 5f": 2, "Ac 6d": 2, "the rest": 2}, "shares_within_0.3_eV_of_the_conduction_band_bottom_percent": {"Ac 6d": 56, "Sr 4d": 37, "S 3p": 3, "Ac 5f": 1, "the rest": 3}, "shares_of_the_highest_filled_state_percent": {"S 3p": 95, "Ac 5f": 3, "the rest": 2}, "shares_of_the_lowest_empty_state_percent": {"Ac 6d": 55, "Sr 4d": 41, "S 3p": 2, "the rest": 3}}, "ground_state": {"method": "r²SCAN+rVV10", "program": "our DFT code", "energy_above_hull_meV_per_atom": 21, "magnetic_order": "none"}, "notes_on_the_results": {"notes": ["Part of Ac 6d lies far down, among the s bands, which pull its lower mark down to −11.2 eV, and can pull its centre too, which comes out at −3.36 eV, so neither is given as a value."]}, "run_times": {"this_property": ["Our DFT code, r²SCAN+rVV10 single point with density of states, 2 runs (8 atoms, 96 k-points, 832-point k-mesh for the density of states): 35 to 41 s each on 16 vCPUs (Intel Xeon).", "Of these, the runs added for the analysis of the shells (methods run: r²SCAN+rVV10) used 9.3 vCPU-minutes.", "Of these, the runs added for the analysis of the band edges (methods run: r²SCAN+rVV10) used 11 vCPU-minutes.", "A calculation may also rest on runs that weren't added for it."]}}